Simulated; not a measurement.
{"material": "amorphous InGaZnO₄", "defect": "P in place of O", "method": "These results are calculated by density functional theory, in the hybrid HSE06 unless a key names another functional. The film is modelled by 6 periodic cells, with no surface, which were chosen from 8 for a low energy and a wide gap. First the learned potential PET-MAD-S 1.6 quenched them from the melt at about 60 K/ps, with springs to keep hot anions from pairing. r²SCAN then aged each by keeping whichever of over 100 local disturbances lowered it, and r²SCAN+rVV10 relaxed it to zero stress. Plain r²SCAN then relaxed its atoms once more. Each site is a random O atom of a cell. The film only relaxes about the defect, and isn't melted or annealed with it, so an impurity that was there during growth may be bonded otherwise. Our plane-wave PAW DFT code relaxed each charge at fixed volume and spin, first in r²SCAN (500 eV) from distorted starts and from the neighbouring charges' structures, and then in HSE06 (450 eV) from the best of those, at the k-point (¼, ¼, ¼), with Γ too for the band edges. Spin–orbit coupling and zero-point motion are left out. Charged cells have Kumagai and Oba's correction, and vertical levels that of Gake et al., both in our own code, with the film's dielectric constants from perturbation theory in r²SCAN, at Γ in one to three of its cells.", "known_error": "In our tests, mostly on vacancies, H and main-group guests in oxides and nitrides, a site's thermodynamic level in HSE06 moved by 0.05 eV in VASP at the same structures (root mean square), by 0.2 in a cell four times as large, and by 0.2 with 60% more starts, which moved a mean of six sites by 0.1. Most hardly moved, and a few by 1 eV or more. Those starts moved HSE06's vertical levels by 0.4 eV, and formation energies in both HSE06 and r²SCAN by 0.2, apart from two sites in Si₃N₄. Where we compared them, HSE06's gaps of such cells lay from about 1.5 eV under measured ones (SiO₂ and AlN) to about 1 over (Nb₂O₅), so whether a level near an edge is in a real film's gap isn't settled.", "check_against_measurements": "In HSE06, eleven vertical levels in amorphous oxides were 0.9 eV from measured absorption, photoemission and detrapping energies (root mean square), which misses our bar of 0.6, though an absorption also has the attraction that these leave out. The error in a change was 1.2 eV, against 2.1 for predicting none. HSE06's thermodynamic levels in two silicate glasses failed against redox potentials in melts: under 80% of pairs were in order, and changes were worse than predicting none. A melt compensates each charge and these cells don't, and the errors follow the defect's charge, by about 1 eV for each unit.", "definitions": "A level is the Fermi level at which two relaxed charges are equal in energy, whatever barrier lies between them. A vertical level keeps the atoms of its first charge, and has no attraction between electron and hole. Each method's edges are its own highest filled and lowest empty levels of the same cell with nothing added. They can be tail states, and they and the film's own traps can lie on the miscoordinated atoms that a fast quench leaves. U is the level at which a charge gains an electron less that at which it loses one. It is given only at sites where every carrier is on or beside the defect, so its mean needn't be the difference of the mean levels. A carrier counts as spread if under about half of it lies in a sphere of 15 atoms' volume. So small a cell can't hold a shallow, hydrogen-like state. A state with no unpaired electron is spin-restricted. Each method has its own state of each charge, which is the lowest that it found, except that one with a spread carrier has to be 0.7 eV lower to count, and one with a carrier trapped elsewhere 0.5 eV. Charges that weren't tried can be lower, as the film itself can trap further carriers. A bond is any contact within 0.45 Å of the covalent radii's sum that no third atom bridges at over 80°. Formation energies have the Fermi level at the method's own valence edge, and exchange atoms with black P and O₂ molecules. They leave out what the glass itself gained, where undoing the defect shows a gain. An atom's spin or share is that in its Voronoi cell.", "charges_tried": ["+1", "0", "−1"], "site": "6 of 6", "place_angstrom": [2.32, 6.85, 10.66], "bonds_of_the_O_that_was_there_in_r2scan": "Ga at 1.81, Ga at 1.88, In at 2.19 Å", "the_host_cells_atoms_by_number_of_bonds_in_r2scan": {"Ga": {"4": 10, "5": 4, "6": 1}, "In": {"5": 8, "6": 7}, "O": {"3": 29, "4": 31}, "Zn": {"3": 1, "4": 10, "5": 4}}, "structure_before_relaxing_made_from_the_r2scan_host": {"lattice_angstrom": [[10.852, 0.009, 0.116], [0.005, 11.096, 0.023], [0.115, 0.02, 10.898]], "positions_angstrom": {"Ga1": [1.98, 8.16, 0.97], "Ga2": [5.51, 4.21, 3.62], "Ga3": [10.78, 1.68, 2.45], "Ga4": [3.16, 4.22, 8.77], "Ga5": [2.85, 0.72, 4.8], "Ga6": [7.01, 8.14, 6.9], "Ga7": [9.15, 3.21, 10.74], "Ga8": [-0.01, 5.17, 2.72], "Ga9": [3.76, 7.09, 9.47], "Ga10": [5.55, 5.18, 7.57], "Ga11": [4.86, 7.73, 2.02], "Ga12": [4.9, 6.99, 5.09], "Ga13": [1.64, 10.48, 9.37], "Ga14": [3.97, 1.52, 7.95], "Ga15": [0.06, 2.41, 5.04], "In16": [0.74, 5.44, 10.12], "In17": [9.33, 0.13, 10.84], "In18": [3.83, 9.48, 6.91], "In19": [6.89, 8.58, 10.39], "In20": [1.81, 6.89, 6.87], "In21": [9.7, 8.4, 8.48], "In22": [9.42, 7.43, 0.89], "In23": [0.25, 2.29, 8.01], "In24": [10.63, 9.72, 3.07], "In25": [7.03, 9.74, 2.78], "In26": [8.84, 0.07, 5.67], "In27": [7.78, 1.88, 2.81], "In28": [2.65, 11.22, 1.82], "In29": [6.36, 1.34, 10.68], "In30": [6.59, 5.05, 0.94], "O31": [7.24, 0.03, 4.24], "O32": [2.4, 2.44, 8.46], "O33": [6.36, 2.83, 1.26], "O34": [9.89, 6.07, 4.13], "O35": [5.69, 9.21, 1.35], "O36": [6.45, 10.56, 9.72], "O37": [4.61, 5.48, 9.2], "O38": [4.25, 0.77, 0.54], "O39": [7.52, 0.29, 1.38], "O40": [4.84, 8.38, 10.06], "O41": [3.23, 7.75, 5.34], "O42": [8.4, 1.73, 9.76], "O43": [2.53, 4.11, 10.57], "O44": [-0.14, 0.96, 6.41], "O45": [4.26, 1.05, 6.19], "O46": [8.71, 8.5, 2.8], "O47": [10.74, 3.49, 9.83], "O48": [7.59, 7.55, 8.59], "O49": [2.96, 8.03, 8.11], "O50": [9.97, 6.67, 9.68], "O51": [7.92, 4.44, 10.33], "O52": [2.38, 10.36, 5.8], "O53": [7.41, 1.24, 6.77], "O54": [4.79, 6.08, 1.21], "O55": [9.07, 9.21, 10.45], "O56": [1.63, 5.49, 5.31], "O57": [1.62, 2.02, 1.53], "O58": [10.26, 9.62, 5.09], "O59": [10.41, 0.04, 1.59], "O60": [4.02, 0.57, 3.37], "O61": [1.85, 5.41, 2.53], "O62": [0.33, 8.14, 1.71], "O63": [2.05, 2.44, 4.96], "O64": [2.31, 9.88, 11.06], "O65": [9.35, 2.55, 1.52], "O66": [4.03, 3.65, 2.54], "O67": [5.84, 9.59, 6.77], "O68": [3.09, 8.12, 2.42], "O69": [3.36, 10.88, 8.65], "O70": [6.24, 2.58, 4.07], "O71": [5.53, 6.85, 6.8], "O72": [7.85, 7.39, 5.49], "O73": [10.42, 3.55, 6.54], "O74": [10.58, 7.14, 6.85], "O75": [5.79, 7.75, 3.66], "O76": [4.19, 3.95, 7.16], "O77": [1.3, 11.23, 3.43], "O78": [8.48, 9.68, 7.24], "O79": [10.24, 5.44, 1.14], "O80": [9.61, 1.44, 4.08], "O81": [7.25, 4.56, 7.67], "O82": [7.41, 6.98, 0.69], "O83": [0.5, 0.83, 9.68], "O84": [4.46, 5.23, 4.71], "O85": [0.61, 9.52, 8.22], "O86": [7.01, 5.08, 3.0], "O87": [1.76, 5.32, 8.25], "O88": [5.48, 2.07, 8.86], "O89": [0.21, 3.41, 3.37], "Zn90": [6.93, 10.81, 7.91], "Zn91": [4.45, 10.25, 10.31], "Zn92": [3.23, 5.01, 1.14], "Zn93": [7.74, 6.73, 3.68], "Zn94": [10.51, 5.32, 5.87], "Zn95": [1.59, 2.38, 10.54], "Zn96": [7.19, 2.69, 8.01], "Zn97": [9.67, 7.8, 5.23], "Zn98": [2.2, 3.36, 3.05], "Zn99": [2.99, 4.13, 5.66], "Zn100": [5.96, 1.13, 5.34], "Zn101": [0.63, 10.22, 6.4], "Zn102": [4.82, 1.91, 2.2], "Zn103": [8.26, 5.74, 8.96], "Zn104": [2.43, 6.71, 3.83], "P105": [2.32, 6.85, 10.66]}}, "gap_in_hse06_ev": 2.77, "gap_in_r2scan_ev": 1.54, "levels": [{"charges": "+1/0", "above_valence_edge_in_hse06_ev": 3.06, "below_conduction_edge_in_hse06_ev": -0.29, "above_valence_edge_in_r2scan_ev": 1.95, "notes_on_hse06": ["Here it lies above the conduction edge, so charge 0 is at best metastable."]}, {"charges": "0/−1", "above_valence_edge_in_hse06_ev": 2.18, "below_conduction_edge_in_hse06_ev": 0.59, "above_valence_edge_in_r2scan_ev": 1.33}, {"charges": "+1/−1", "above_valence_edge_in_hse06_ev": 2.62, "below_conduction_edge_in_hse06_ev": 0.15, "above_valence_edge_in_r2scan_ev": 1.64}], "vertical_levels": [{"from_charge": "0", "to_charge": "+1", "above_valence_edge_in_hse06_ev": 0.5, "below_conduction_edge_in_hse06_ev": 2.27}, {"from_charge": "0", "to_charge": "−1", "above_valence_edge_in_hse06_ev": 3.32, "below_conduction_edge_in_hse06_ev": -0.55, "notes_on_hse06": ["Here it lies within the conduction band."]}, {"from_charge": "−1", "to_charge": "0", "above_valence_edge_in_hse06_ev": 1.14, "below_conduction_edge_in_hse06_ev": 1.63}], "u_by_charge_in_hse06_ev": {"0": -0.88}, "states_in_hse06": [{"charge": "+1", "unpaired_electrons": 0, "carriers": "on or beside the defect", "lowest_of_the_charges_tried_at_fermi_levels": "below 2.62 eV", "formation_energy_in_r2scan_ev": 3.3, "correction_included_in_hse06_ev": 0.18, "bonds_of_the_added_P": "O at 1.66, Ga at 2.25, In at 2.46, Ga at 2.67 Å", "new_bonds_between_anions": ["O49–P105 at 1.66 Å"], "other_minima": [{"uncorrected_energy_over_this_in_hse06_ev": 0.17, "unpaired_electrons": 0}], "unpaired_electrons_tried_in_either_method": [0, 2], "starts": {"HSE06": 2, "r²SCAN": 15}, "largest_force_ev_per_angstrom": 0.04, "relaxed_positions_of_atoms_that_moved_over_0.15_angstrom": {"Ga1": [1.87, 8.4, 0.73], "Ga2": [5.68, 4.36, 3.98], "Ga3": [10.81, 1.79, 2.35], "Ga4": [3.45, 4.6, 9.1], "Ga5": [2.76, 0.68, 4.67], "Ga6": [7.2, 8.47, 6.91], "Ga8": [-0.05, 5.02, 2.63], "Ga9": [4.89, 7.4, 8.54], "Ga10": [5.51, 4.63, 7.14], "Ga12": [4.58, 7.11, 5.08], "Ga13": [1.58, 10.59, 9.19], "Ga15": [0.01, 2.22, 5.09], "In16": [0.37, 5.5, 9.83], "In17": [9.21, -0.02, 10.75], "In18": [4.09, 9.93, 6.77], "In20": [1.93, 6.63, 6.77], "In21": [10.0, 8.29, 8.46], "In22": [9.4, 7.46, 1.15], "In23": [-0.29, 2.01, 8.15], "In24": [10.6, 9.9, 3.07], "In27": [7.84, 1.94, 2.93], "In28": [2.64, 11.45, 1.69], "In29": [6.26, 1.31, 10.9], "O32": [2.1, 2.05, 8.41], "O33": [6.2, 2.88, 1.39], "O34": [10.02, 5.98, 4.13], "O36": [7.24, 10.63, 9.98], "O37": [4.96, 5.6, 8.66], "O38": [4.26, 0.63, 0.43], "O39": [7.46, 0.45, 1.51], "O40": [4.98, 8.57, 9.89], "O41": [2.78, 7.36, 4.98], "O42": [8.65, 1.89, 9.63], "O43": [3.3, 3.75, 10.66], "O44": [-0.19, 0.75, 6.42], "O48": [6.93, 7.47, 8.48], "O49": [2.83, 7.48, 8.59], "O50": [9.58, 6.44, 9.2], "O51": [7.76, 4.36, 10.31], "O52": [2.51, 10.16, 5.53], "O53": [7.63, 1.28, 6.81], "O55": [9.34, 8.95, 10.49], "O56": [1.69, 4.92, 5.55], "O57": [1.48, 2.01, 1.2], "O59": [10.17, 0.14, 1.6], "O60": [3.97, 0.71, 3.29], "O62": [0.45, 8.19, 1.94], "O63": [1.92, 2.23, 5.2], "O64": [2.17, 10.13, 10.95], "O65": [9.29, 2.78, 1.64], "O66": [4.04, 3.94, 3.14], "O67": [6.13, 9.97, 6.87], "O68": [3.09, 8.4, 2.13], "O70": [6.32, 2.64, 4.22], "O71": [4.7, 7.86, 6.75], "O73": [10.39, 3.37, 6.62], "O74": [10.76, 7.02, 6.75], "O75": [5.55, 7.75, 3.68], "O76": [4.1, 3.49, 7.55], "O77": [1.29, 11.34, 3.32], "O78": [8.69, 9.53, 7.39], "O81": [7.24, 4.36, 7.46], "O83": [0.11, 0.5, 9.53], "O84": [5.16, 5.35, 5.46], "O85": [0.9, 9.34, 8.04], "O87": [1.88, 4.96, 8.18], "O88": [5.68, 1.62, 8.86], "Zn90": [6.96, 11.1, 8.17], "Zn91": [4.23, 10.2, 10.3], "Zn92": [3.28, 4.83, 1.36], "Zn93": [7.47, 6.95, 3.73], "Zn94": [10.53, 5.13, 5.85], "Zn95": [1.77, 2.56, 10.31], "Zn96": [7.38, 2.64, 8.23], "Zn97": [9.7, 7.65, 5.18], "Zn98": [2.26, 3.98, 3.96], "Zn99": [2.09, 3.46, 6.82], "Zn100": [6.09, 1.15, 5.52], "Zn101": [0.76, 10.09, 6.25], "Zn102": [4.84, 2.22, 2.61], "Zn103": [7.86, 5.67, 8.81], "Zn104": [1.97, 7.22, 3.27], "P105": [2.41, 6.86, 10.07]}}, {"charge": "0", "unpaired_electrons": 1, "carriers": "on or beside the defect", "formation_energy_in_r2scan_ev": 5.25, "bonds_of_the_added_P": "Ga at 2.20, In at 2.45, Ga at 2.62 Å", "atoms_with_most_spin": [{"atom": "P105", "spin": 0.7}], "unpaired_electrons_tried_in_either_method": [1], "starts": {"HSE06": 2, "r²SCAN": 14}, "largest_force_ev_per_angstrom": 0.027, "relaxed_positions_of_atoms_that_moved_over_0.15_angstrom": {"Ga1": [1.91, 8.39, 0.92], "Ga2": [5.69, 4.24, 3.88], "Ga3": [10.86, 1.78, 2.36], "Ga4": [3.58, 4.53, 9.03], "Ga6": [7.1, 8.3, 6.9], "Ga7": [9.23, 3.34, 10.79], "Ga9": [4.53, 7.36, 8.63], "Ga10": [5.66, 5.02, 7.16], "Ga13": [1.53, 10.54, 9.28], "Ga14": [3.96, 1.71, 7.94], "Ga15": [-0.01, 2.28, 5.1], "In16": [0.66, 5.5, 9.97], "In17": [9.22, 0.07, 10.74], "In18": [3.87, 9.87, 6.91], "In19": [7.08, 8.62, 10.39], "In20": [1.93, 6.77, 6.71], "In23": [-0.27, 2.08, 8.15], "In24": [10.56, 9.88, 3.05], "In28": [2.63, 11.43, 1.73], "In29": [6.26, 1.29, 10.82], "O32": [2.16, 2.3, 8.33], "O33": [6.18, 2.87, 1.28], "O36": [7.26, 10.71, 9.88], "O37": [5.08, 5.63, 8.93], "O38": [4.28, 0.61, 0.49], "O40": [5.18, 8.76, 9.55], "O41": [3.12, 7.41, 5.07], "O42": [8.71, 1.96, 9.54], "O43": [3.21, 3.83, 10.64], "O44": [-0.25, 0.83, 6.44], "O47": [10.87, 3.55, 9.9], "O49": [3.1, 8.1, 7.76], "O50": [9.87, 6.5, 9.49], "O52": [2.38, 10.21, 5.57], "O55": [9.33, 9.05, 10.52], "O56": [1.66, 5.04, 5.5], "O57": [1.53, 2.02, 1.21], "O59": [10.17, 0.16, 1.6], "O62": [0.42, 8.19, 1.95], "O63": [1.91, 2.29, 5.22], "O64": [2.2, 10.07, 11.01], "O65": [9.32, 2.73, 1.59], "O66": [4.02, 3.85, 3.05], "O67": [5.9, 9.75, 6.81], "O68": [3.15, 8.46, 2.29], "O71": [5.5, 7.09, 6.9], "O74": [10.71, 7.05, 6.77], "O76": [4.25, 3.64, 7.48], "O77": [1.23, 11.4, 3.32], "O81": [7.34, 4.47, 7.54], "O83": [0.23, 0.67, 9.63], "O84": [5.19, 5.19, 5.33], "O85": [0.68, 9.4, 8.14], "O87": [2.04, 5.2, 8.19], "O88": [5.63, 1.67, 8.83], "Zn90": [6.92, 10.93, 8.02], "Zn91": [4.23, 10.2, 10.28], "Zn92": [3.26, 4.8, 1.39], "Zn95": [1.76, 2.51, 10.29], "Zn96": [7.3, 2.65, 8.12], "Zn98": [2.28, 3.96, 3.99], "Zn99": [2.12, 3.64, 6.81], "Zn102": [4.83, 2.12, 2.49], "Zn103": [8.12, 5.69, 8.9], "Zn104": [2.25, 7.14, 3.43], "P105": [2.66, 6.85, 10.4]}}, {"charge": "−1", "unpaired_electrons": 0, "lowest_of_the_charges_tried_at_fermi_levels": "above 2.62 eV", "formation_energy_in_r2scan_ev": 6.58, "correction_included_in_hse06_ev": -0.02, "bonds_of_the_added_P": "Ga at 2.17, Ga at 2.30, In at 2.40, Zn at 2.46 Å", "unpaired_electrons_tried_in_either_method": [0], "starts": {"HSE06": 1, "r²SCAN": 9}, "largest_force_ev_per_angstrom": 0.013, "relaxed_positions_of_atoms_that_moved_over_0.15_angstrom": {"Ga1": [1.93, 8.44, 0.93], "Ga2": [5.57, 4.17, 3.85], "Ga3": [10.84, 1.84, 2.32], "Ga4": [3.59, 4.49, 9.02], "Ga9": [4.05, 7.35, 9.1], "Ga10": [5.56, 5.17, 7.11], "Ga13": [1.51, 10.54, 9.28], "Ga14": [3.94, 1.7, 7.95], "In16": [0.57, 5.54, 9.84], "In17": [9.23, 0.02, 10.73], "In18": [3.88, 9.82, 6.94], "In19": [7.04, 8.57, 10.38], "In20": [1.96, 6.75, 6.65], "In22": [9.46, 7.52, 1.17], "In23": [-0.29, 2.1, 8.13], "In24": [10.57, 10.0, 3.08], "In28": [2.61, 11.45, 1.76], "O32": [2.12, 2.27, 8.31], "O35": [5.82, 9.15, 1.25], "O36": [7.27, 10.65, 9.89], "O37": [4.95, 5.74, 8.87], "O40": [5.07, 8.74, 9.64], "O41": [3.07, 7.44, 4.98], "O42": [8.64, 1.94, 9.53], "O43": [3.35, 3.71, 10.61], "O44": [-0.26, 0.85, 6.43], "O46": [8.79, 8.69, 2.81], "O49": [3.11, 8.07, 7.72], "O50": [9.81, 6.37, 9.14], "O52": [2.39, 10.23, 5.6], "O54": [4.86, 6.04, 1.37], "O55": [9.39, 8.98, 10.52], "O56": [1.63, 5.01, 5.51], "O57": [1.54, 2.05, 1.19], "O59": [10.25, 0.2, 1.54], "O61": [1.78, 5.51, 2.67], "O62": [0.54, 8.24, 2.14], "O63": [1.89, 2.31, 5.21], "O64": [2.19, 10.11, 11.02], "O65": [9.31, 2.78, 1.57], "O66": [3.96, 3.8, 2.95], "O67": [5.9, 9.78, 6.83], "O68": [3.24, 8.53, 2.26], "O71": [5.52, 7.09, 6.72], "O73": [10.31, 3.46, 6.59], "O74": [10.77, 7.11, 6.65], "O76": [4.23, 3.63, 7.47], "O77": [1.23, 11.47, 3.34], "O81": [7.2, 4.49, 7.48], "O83": [0.18, 0.66, 9.58], "O84": [5.03, 5.15, 5.25], "O85": [0.67, 9.39, 8.15], "O87": [2.04, 5.19, 8.18], "O88": [5.61, 1.64, 8.84], "Zn90": [6.96, 10.92, 8.03], "Zn91": [4.25, 10.28, 10.33], "Zn92": [3.23, 4.92, 1.3], "Zn93": [7.68, 6.51, 3.95], "Zn95": [1.78, 2.56, 10.28], "Zn97": [9.75, 7.8, 5.1], "Zn98": [2.27, 3.98, 3.95], "Zn99": [2.17, 3.63, 6.79], "Zn102": [4.78, 2.09, 2.37], "Zn103": [8.03, 5.67, 8.81], "Zn104": [2.13, 7.27, 3.34], "P105": [2.5, 6.68, 10.67]}}]}